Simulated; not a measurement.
{"formula": "NaI", "space_group": "Fm-3m", "property": "relaxed structure and ground state", "method": {"name": "LAK", "program": "VASP 6.6.1", "in_general": "The crystal is relaxed with density functional theory in VASP, a plane-wave PAW code, using LAK, a meta-GGA functional, with spin. DFT starts from a learned potential's guess (PET-MAD or PET-OMat) where that lies near the starting structure, and from the starting structure too where the guess goes far. A few collinear magnetic orders are tried wherever a moment survives, and the relaxation keeps the starting symmetry unless such an order lowers it. All this is at 0 K, for perfectly ordered crystals, without zero-point energy, spin–orbit coupling, a Hubbard U or long-range dispersion forces. VASP gives the energies, forces and stresses, and our own optimiser moves the atoms and the cell, with the stress corrected for the finite cutoff.", "caveats": ["Spin–orbit coupling, which is left out, may narrow this gap. In our tests on 207 iodides, pooled over methods from PBE and r²SCAN to hybrids and G₀W₀, it took 0.2 eV off the gap in the median, and up to 0.5."]}, "values": {"volume_Å3_per_atom": 33.93, "density_g_per_cm3": 3.67, "formation_energy_eV_per_atom": -1.43, "band_gap_eV": 4.54, "least_direct_gap_eV": 4.54, "magnetic_order": "none"}, "structure": {"cell": {"a": 6.475}, "sites": [["Na", "4a", 0, 0, 0], ["I", "4b", 0.5, 0.5, 0.5]], "relaxed_in": "LAK", "starting_structure": "a measured one from the Crystallography Open Database", "before_relaxation": {"space_group": "Fm-3m", "cell": {"a": 6.473}, "sites": [["Na", "4a", 0, 0, 0], ["I", "4b", 0.5, 0.5, 0.5]]}}, "measured": ["Measured at an unlisted temperature: a = 6.473 Å (Wyckoff, Crystal Structures, volume 1, 1963; COD 9008681). The relaxed volume is 0.1% larger."], "notes_on_the_results": {"notes": ["Relaxed NaI: space group Fm-3m, 2 atoms in the primitive cell, 33.93 Å³ per atom, 3.67 g/cm³", "Neighbours: Na has 6 I at 3.24 Å [NaI₆ octahedron]. I has 6 Na at 3.24 Å.", "Formation energy: −1.430 eV per atom, from bcc Na (space group Im-3m) and solid I₂ (space group Cmce).", "Magnetism: no moments survive from a start with parallel spins.", "Band gap (LAK): 4.54 eV, direct, at Γ. Spin–orbit coupling, which is left out, may narrow this gap. In our tests on 207 iodides, pooled over methods from PBE and r²SCAN to hybrids and G₀W₀, it took 0.2 eV off the gap in the median, and up to 0.5."]}, "run_times": {"this_calculation": ["VASP, LAK single point, 2 runs (2 atoms): 49 s (7×7×7 k-mesh) and 59 s (4×4×4 k-mesh, spin-polarised, light settings) on 4 vCPUs (AMD EPYC).", "The learned potential PET-OMat, finite-difference Hessian to precondition DFT's relaxation (2 atoms): 7 s on 4 vCPUs (AMD EPYC).", "VASP, LAK relaxation (2 atoms, 4×4×4 k-mesh, 3 steps): 1.8 min on 4 vCPUs (AMD EPYC).", "VASP, LAK single point with band energies (2 atoms, 5×5×5 k-mesh, bands at 49 k-points): 95 s on 4 vCPUs (AMD EPYC).", "Together these used 21 vCPU-minutes."]}}